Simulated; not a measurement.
{"formula": "Tl3IF2", "space_group": "P2_1/m", "property": "relaxed structure and formation energy", "method": {"name": "r²SCAN+rVV10", "program": "our DFT code"}, "notes": ["The values with spin–orbit coupling rest on a further run, with no atom moved. All the others leave it out. In our tests on six compounds, our DFT code and VASP differed by 0.01 eV per atom on average in the coupling's effect on the formation energy.", "The hull is built from a list of measured and predicted phases of these elements, in the same method. Most of those were relaxed by a learned potential and then loosely by DFT, which in a few left the potential's cell as it was.", "Without spin–orbit coupling, which lowers free atoms of Tl, Pb, Bi and Po, the cohesive energy is too high.", "A label such as Tl1 counts that element's sites, in the structure's order.", "The formation energy is relative to hcp Tl, solid I₂ and F₂ molecules.", "Our list of phases has no other structure of this formula, so none was compared.", "Without spin–orbit coupling, the gap in r²SCAN+rVV10 of a halide of Tl or Pb is typically about 10% too narrow.", "With spin–orbit coupling a gap in r²SCAN+rVV10 is usually too narrow, so it needn't be nearer the real one than the gap without."], "structure": {"cell": {"a": 7.184, "b": 6.254, "c": 7.36, "beta": 99.54}, "sites": [["Tl", "2e", 0.1245, 0.25, 0.2902], ["Tl", "2e", 0.621, 0.25, 0.9534], ["Tl", "2e", 0.674, 0.25, 0.4397], ["I", "2e", 0.1254, 0.25, 0.8253], ["F", "4f", 0.4033, 0.0025, 0.3033]], "relaxed_in": "r²SCAN+rVV10", "before_relaxation": {"source": "a calculated one from the Alexandria database", "space_group": "P2_1/m", "cell": {"a": 7.576, "b": 6.432, "c": 7.968, "beta": 100.07}, "sites": [["Tl", "2e", 0.1053, 0.25, 0.2628], ["Tl", "2e", 0.6286, 0.25, 0.9177], ["Tl", "2e", 0.647, 0.25, 0.4188], ["I", "2e", 0.1507, 0.25, 0.8416], ["F", "4f", 0.3735, 0.0007, 0.3215]]}}, "values": {"formation_energy_eV_per_atom": -1.495, "energy_above_hull_meV_per_atom": 6, "cohesive_energy_eV_per_atom": 3.21, "band_gap_eV": 2.77, "gap_is_direct": false, "least_direct_gap_eV": 2.99, "density_g_per_cm3": 7.92, "volume_Å3_per_atom": 27.18, "magnetic_order": "none", "formation_energy_with_spin_orbit_eV_per_atom": -1.409, "band_gap_with_spin_orbit_eV": 2.4, "least_direct_gap_with_spin_orbit_eV": 2.51, "dimensions_of_bonding": 3, "is_polar": false, "nearest_neighbours_Å": {"Tl–F": 2.45, "Tl–I": 3.42}, "neighbours": {"Tl1": "2 F at 2.52 Å (76° apart), 4 I (1 at 3.42, 2 at 3.64 and 1 at 3.94 Å) and 5 Tl at 3.59 to 4.03 Å", "Tl2": "2 F at 2.45 Å (80° apart), 4 I (1 at 3.53, 2 at 3.84 and 1 at 3.89 Å) and 4 Tl (1 at 3.54, 2 at 3.70 and 1 at 3.86 Å) [2 more F at 3.58 Å]", "Tl3": "4 F (2 at 2.56 and 2 at 2.59 Å), 6 Tl at 3.54 to 3.92 Å and 3 I (1 at 3.94 and 2 at 4.07 Å)", "I": "11 Tl at 3.42 to 4.07 Å", "F": "4 Tl at 2.45 to 2.59 Å"}, "lowest_mixture_of_other_formulas": [{"formula": "TlF", "space_group": "Pbcm", "share_of_atoms": 0.667, "formation_energy_eV_per_atom": -1.889, "structure_is_from": "the Materials Project"}, {"formula": "TlI", "space_group": "Cmcm", "share_of_atoms": 0.333, "formation_energy_eV_per_atom": -0.724, "structure_is_from": "the Materials Project"}], "energy_above_that_mixture_meV_per_atom": 6}, "notes_on_the_results": {"notes": ["DFT reaches this structure both by itself and after a learned potential has taken the relaxation's first steps. No distortion of lower symmetry was looked for, except any that an order of spins or orbitals brings, so the crystal may be unstable against one.", "Through its 4 I and 2 F, Tl1 shares faces with 6 Tl, edges with 5 Tl, and corners with 18 Tl (Tl–I–Tl 84 to 180°). Through its 4 I and 2 F, Tl2 shares faces with 4 Tl, edges with 7 Tl, and corners with 20 Tl (Tl–I–Tl 84 to 169°). Through its 3 I and 4 F, Tl3 shares faces with 4 Tl, edges with 8 Tl, and corners with 14 Tl.", "No moments survive from a start with parallel spins.", "The band gap is indirect, from the zone-boundary point k = (0.5, 0, −0.5) to a point near k = (0.24, 0, −0.06). The least direct gap lies at the zone-boundary point k = (0, 0, 0.5). Here k is in the reciprocal axes of the conventional cell."], "on_the_method": {"known_error": "On compounds with a large volume per atom in our tests, it missed measured formation enthalpies by 0.06 eV per atom and volumes by 1.7% on average. Its competing phases and elements may have used any of our builds. Put on one zero, their energies agreed within 0.13 meV per atom in nine of ten, but about one magnetic run in fifty ended in another state."}}, "run_times": {"relaxation_and_ground_state": ["The learned potential PET-MAD, first guess at the structure, which DFT may not use (12 atoms): 20 s on 4 vCPUs (AMD EPYC).", "Our DFT code, r²SCAN+rVV10 single point, 3 runs (12 atoms): from 10 s (24 k-points) to 23 s (30 k-points, spin-polarised) on 4 vCPUs (Intel Xeon), summing to 52 s.", "Our DFT code, r²SCAN+rVV10 relaxation, 5 runs (12 atoms): from 5 s (24 k-points, 4 steps) to 30 s (30 k-points, 9 steps) on 16 vCPUs, summing to 61 s.", "Our DFT code, r²SCAN+rVV10 single point with band energies, 2 runs (12 atoms, 36 k-points): 13 s (bands at 92 k-points) and 14 s (bands at 43 k-points) on 16 vCPUs (Intel Xeon).", "Our DFT code, r²SCAN+rVV10 single point with band energies (12 atoms, 36 k-points, bands at 8 k-points): 16 s on 4 vCPUs (Intel Xeon).", "Our DFT code, r²SCAN+rVV10+SOC single point with band energies, 2 runs (12 atoms, 24 k-points): 16 s (bands at 13 k-points) and 22 s (with a search for the band edges over many further k-points) on 16 vCPUs (Intel Xeon).", "Together these used 39 vCPU-minutes."]}}